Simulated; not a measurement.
{"formula": "ZnScInS3", "space_group": "Cmcm", "property": "relaxed structure and formation energy", "method": {"name": "r²SCAN", "program": "dft", "known_error": "On compounds other than oxides and halides in our tests, it missed measured formation enthalpies by 0.06 eV per atom and volumes by 1.6% on average. Its competing phases and elements may have used any of our builds. Put on one zero, their energies agreed within 0.13 meV per atom in nine of ten, but about one magnetic run in fifty ended in another state."}, "notes": ["A learned potential took the relaxation's first steps, and DFT finished it. No distortion of lower symmetry was looked for, except any that an order of spins or orbitals brings, so the crystal may be unstable against one.", "The hull is built from a list of measured and predicted phases of these elements, in the same method. Most of those were relaxed by a learned potential and then loosely by DFT, which in a few left the potential's cell as it was.", "In our tests the cohesive energies of 22 transition metals missed by 0.4 eV per atom on average, and a compound carries its elements' errors in proportion.", "A label such as S1 counts that element's sites, in the structure's order.", "Our list of phases has no other structure of this formula, so none was compared.", "The gap in r²SCAN is typically 20 to 30% too narrow, by our tests."], "structure": {"cell": {"a": 3.784, "b": 14.075, "c": 10.049}, "sites": [["Zn", "4c", 0, 0.4581, 0.25], ["Sc", "4a", 0, 0, 0], ["In", "4c", 0, 0.7406, 0.25], ["S", "4c", 0, 0.0595, 0.25], ["S", "8f", 0, 0.3784, 0.0521]], "relaxed_in": "r²SCAN", "before_relaxation": {"source": "a calculated one from the Open Quantum Materials Database", "space_group": "Cmcm", "cell": {"a": 3.785, "b": 13.987, "c": 10.029}, "sites": [["Zn", "4c", 0, 0.4581, 0.25], ["Sc", "4a", 0, 0, 0], ["In", "4c", 0, 0.7439, 0.25], ["S", "4c", 0, 0.0611, 0.25], ["S", "8f", 0, 0.3767, 0.0506]]}}, "values": {"formation_energy_eV_per_atom": -1.266, "energy_above_hull_meV_per_atom": 94, "cohesive_energy_eV_per_atom": 4.06, "band_gap_eV": 1.6, "gap_is_direct": false, "least_direct_gap_eV": 1.76, "density_g_per_cm3": 3.99, "volume_Å3_per_atom": 22.3, "magnetic_order": "none", "dimensions_of_bonding": 3, "is_polar": false, "nearest_neighbours_Å": {"Zn–S": 2.28, "Sc–S": 2.6, "In–S": 3.18}, "neighbours": {"Zn": "4 S (2 at 2.28 and 2 at 2.37 Å) and 4 Sc at 3.20 Å [ZnS₄ tetrahedron, angles 106 to 121°]", "Sc": "6 S (4 at 2.60 and 2 at 2.65 Å) and 4 Zn at 3.20 Å [ScS₆ octahedron, angles 87 to 93°]", "In": "8 S (2 at 3.18, 4 at 3.36 and 2 at 3.47 Å)", "S1": "2 Zn at 2.37 Å (106° apart), 2 Sc at 2.65 Å and 2 In at 3.18 Å", "S2": "1 Zn at 2.28 Å, 2 Sc at 2.60 Å and 3 In (2 at 3.36 and 1 at 3.47 Å)"}, "shortest_distances_of_other_pairs_Å": {"Zn–In": 3.6, "Zn–Zn": 3.78, "Sc–Sc": 3.78, "In–In": 3.78}, "lowest_mixture_of_other_formulas": [{"formula": "Sc2S3", "space_group": "Fddd", "share_of_atoms": 0.417, "formation_energy_eV_per_atom": -2.197, "structure_is_from": "the Materials Project"}, {"formula": "ZnS", "space_group": "F-43m", "share_of_atoms": 0.333, "formation_energy_eV_per_atom": -0.982, "structure_is_from": "the Materials Project"}, {"formula": "InS", "space_group": "P6_3/mmc", "share_of_atoms": 0.167, "formation_energy_eV_per_atom": -0.707, "structure_is_by_analogy": true}, {"formula": "In", "share_of_atoms": 0.083}], "energy_above_that_mixture_meV_per_atom": 94}, "notes_on_the_results": {"notes": ["Through its 4 S, Zn shares edges with 4 Sc and 3 In, and corners with 2 Zn (Zn–S–Zn 106°) and 4 In. Through its 6 S, Sc shares edges with 4 Zn, 2 Sc and 6 In, and corners with 2 Sc (Sc–S–Sc 143°) and 4 In. Through its 8 S, In shares faces with 2 In, edges with 3 Zn, 6 Sc and 4 In, and corners with 4 Zn and 4 Sc.", "The formation energy is relative to hcp Zn, hcp Sc (ferromagnetic in r²SCAN, unlike the real metal; the moments lower that metal by about 40 meV per Sc atom), tetragonal In and orthorhombic S₈.", "The InS in the mixture lies 5 meV per atom below a measured form, which is in space group Pnnm (COD 1540925).", "No moments survive from a start with parallel spins.", "The band gap is indirect, from the zone-boundary point k = (0, 1, 0) to the zone-boundary point k = (0.5, 0.5, 0.5). The least direct gap lies at the zone-boundary point k = (0, 1, 0). Here k is in the reciprocal axes of the conventional cell."]}, "run_times": {"relaxation_and_ground_state": ["The learned potential PET-MAD, first guess at the structure, which DFT may not use (12 atoms): 16 s on 4 vCPUs (AMD EPYC).", "r²SCAN single point (12 atoms, 48 k-points, spin-polarised): 11 s on 4 vCPUs (AMD EPYC).", "r²SCAN relaxation (12 atoms, 48 k-points, 6 steps): 14 s on 4 vCPUs (AMD EPYC).", "r²SCAN relaxation (12 atoms, 144 k-points, 2 steps): 10 s on 16 vCPUs (AMD EPYC).", "r²SCAN single point with band energies (12 atoms, 48 k-points, bands at 67 k-points): 9 s on 16 vCPUs (AMD EPYC).", "r²SCAN single point with band energies (12 atoms, 48 k-points, bands at 24 k-points): 11 s on 4 vCPUs (AMD EPYC).", "Together these used 8.5 vCPU-minutes."]}}